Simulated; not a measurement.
{"formula": "In3SCl7", "space_group": "P3m1", "property": "refractive index and optical absorption", "method": {"name": "r²SCAN+rVV10 by independent particles, moved to HSE06's gap, without excitons, local fields, phonons or spin–orbit coupling", "program": "dft", "known_error": "In our tests on 54 crystals with direct gaps over 1.2 eV, it missed the refractive index measured below the gap by 3% on average, while Abbe numbers were about a quarter too high, and absorption near the edge was often only half the measured."}, "notes": ["Local fields would lower the index and the absorption most for light polarised perpendicular to its layers. In our tests on four layered semiconductors, that index less the one within the layers was 0.2 to 0.6 too high, so a large birefringence may be half the real one, and a small one many times too small or of the wrong sign.", "The onsets share the error of HSE06's gap. In our tests on 31 oxides and halides of Zn, Cd, Ga, In, Ge, Sn or Sb, HSE06's gap was nearly always narrower than the measured one, by 0.55 eV on average.", "The remaining notes are on the crystal's structure and ground state.", "The gap of a halide in r²SCAN+rVV10 is typically 25 to 35% too narrow, by our tests."], "values": {"refractive_index_at_long_wavelengths": 1.93, "electronic_permittivity": 3.72, "refractive_index_at_589_nm": 1.98, "refractive_index_at_589_nm_by_polarisation": {"across c": 1.99, "along c": 1.95}, "birefringence_at_long_wavelengths": 0.038, "birefringence_at_589_nm": 0.041, "abbe_number": 27, "onset_of_direct_absorption_at_1_per_μm_eV": 4.13, "onset_above_band_gap_eV": 0.17, "onset_of_direct_absorption_at_10_per_μm_eV": 4.7, "direct_absorption_at_589_nm_per_μm": 0, "efficiency_of_an_ideal_solar_cell_0.5_μm_thick_by_direct_absorption_percent": 0.0}, "structure": {"cell": {"a": 7.41, "c": 5.912}, "sites": [["In", "3d", 0.159, 0.841, 0], ["S", "1a", 0, 0, 0.2445], ["Cl", "1b", "1/3", "2/3", 0.7498], ["Cl", "3d", 0.4949, 0.5051, 0.2246], ["Cl", "3d", 0.8366, 0.1634, 0.7444]], "relaxed_in": "r²SCAN+rVV10", "starting_structure": "a calculated one, made by putting other elements into a structure from the Materials Project or the Crystallography Open Database and relaxing it with the learned potential PET-OMat"}, "ground_state": {"method": "r²SCAN+rVV10", "program": "dft", "energy_above_hull_meV_per_atom": 17, "magnetic_order": "none"}, "notes_on_the_results": {"notes": ["Every transition is moved up by 0.70 eV, which makes the least direct gap 4.03 eV, as in HSE06. The band gap in HSE06 is 3.96 eV, and without phonons nothing is absorbed between the two.", "The transition across r²SCAN+rVV10's least direct gap, at Γ, is allowed: its Kane energy 2|p|²/m is 1.12 eV, as a mean over polarisations (0.00 across c and 3.4 along c).", "Some polarisation reaches 1 per μm at 4.04 eV, and at 4.20 eV all of them do, a spread of 0.16 eV. By axis, it is first reached at 4.20 eV across c and 4.04 eV along c.", "Up to 11 eV, the mean ε₂, smoothed by 0.1 eV, has peaks of 1.8 at 5.1 eV, 4.3 at 7.0 eV, 6.7 at 8.3 eV and 4.6 at 9.4 eV."]}, "run_times": {"this_property": ["HSE06 single point with band energies (11 atoms, 36 k-points, bands at 3 k-points): 16 s on 16 vCPUs (AMD EPYC).", "r²SCAN+rVV10 single point with independent-particle optics (11 atoms, 80 k-points, 99 bands, k·p interpolation between the k-points): 88 s on 4 vCPUs (Intel Xeon).", "r²SCAN+rVV10 single point with independent-particle optics (11 atoms, 80 k-points, 1 k-point for the optics, 23 empty bands): 45 s on 4 vCPUs (Intel Xeon).", "Together these used 13 vCPU-minutes."]}}